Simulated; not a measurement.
{"formula": "Er2Ge2O7", "space_group": "P4_12_12", "property": "point defect", "of": {"defect": "interstitial Ge"}, "method": {"name": "r²SCAN supercell at one k-point, searched from several starting structures in PBEsol, relaxed in VASP, given its energies by single points in our DFT code, corrected for its size, and set against HSE06's band edges", "program": "VASP 6.6.1 for the supercells' structures, with our DFT code for their energies, our DFT code for the band edges and the permittivity, and pydefect 0.10.1 for the correction", "known_error": "This sort of defect wasn't checked systematically, but donors' levels deeper than 0.1 eV were 0.4 eV from measured ones on average, and anion vacancies' 0.6 eV; formation energies were 0.5 eV off for Schottky and Frenkel pairs, nearly all in halides, and a like calculation of neutral oxygen vacancies was 0.8 eV off. All those tests but the oxygen vacancies' had VASP's energies for the supercells, and not our DFT code's. The cells weren't relaxed again in our DFT code, which would usually change the energies only slightly. A capture's relaxation and emission peak are more sensitive to that."}, "notes": ["Charges from +4 to 0 were calculated, in a supercell of 88 atoms whose images lie 9.6 Å apart. There, at one mean-value k-point, away from Γ, VASP relaxed 19 defect structures with PBEsol, and then, with r²SCAN, the best at each charge that the defect held. A relaxation stops, often at its first step in the second functional, once it is predicted to gain under 4 meV more in the first or 8 meV in the second, and that gain is counted. One that runs out of steps may have up to 50 meV left. The size correction (after Kumagai and Oba) uses a static permittivity of 10.1 to 11.7 by axis.", "Aligned by the mean electrostatic potential, HSE06's valence-band top lies 0.79 eV below r²SCAN's, and its conduction-band bottom 0.34 eV above r²SCAN's, whose gap is 4.65 eV with the supercell's settings. The 4f electrons of Er are held in the core, so any band edge, level or trapping that they would bring is left out. Unless it is said below, a deep level stays put while those edges move, so its depth changes by that edge's shift.", "The remaining notes are on the crystal's structure and ground state.", "A real form can lie above another if it is made at high pressure or temperature. DFT can also misrank two forms, as r²SCAN puts rutile above anatase, and hcp Co above bcc.", "Er is calculated as trivalent, with its 4f electrons held in the core, so their moment and levels are left out. Its PAW file is pslibrary's, regenerated with an added f projector that was set by agreement with VASP.", "The gap in r²SCAN is usually too narrow, but the 4f levels that are left out, above all Pr's and Tb's, can really lie inside a wide gap, and make the real one narrower still."], "caution": "Some of these results are doubtful; see the notes after them.", "structure": {"cell": {"a": 6.754, "c": 12.304}, "sites": [["Er", "8b", 0.1265, 0.3546, 0.1145], ["Ge", "8b", 0.1005, 0.151, 0.6315], ["O", "4a", 0.8041, 0.8041, 0], ["O", "8b", 0.0342, 0.0778, 0.872], ["O", "8b", 0.0645, 0.6623, 0.179], ["O", "8b", 0.1432, 0.3192, 0.2942]], "relaxed_in": "r²SCAN", "starting_structure": "a measured one from the Crystallography Open Database"}, "values": {"host_band_gap_eV": 5.77, "stable_charges": [4, 2, 0], "further_charges_may_be_stable": true, "transition_levels": [{"charges": "+4/+2", "above_valence_band_eV": 2.49, "below_conduction_band_eV": 3.29}, {"charges": "+2/0", "above_valence_band_eV": 3.85, "below_conduction_band_eV": 1.92}], "formation_energy_with_fermi_level_at_valence_band_top_eV": {"+4": -7.7, "+3": -4.87, "+2": -2.73, "+1": 1.73, "0": 4.97}, "formation_energy_with_fermi_level_in_mid_gap_eV": 3.05, "growth_for_these_energies": {"favours_the_defect": "most", "chemical_potentials_from_elements_at_0_K_eV": {"Ge": 0.0}, "in_equilibrium_with": ["elemental Ge"]}, "opposite_growth": {"chemical_potentials_from_elements_at_0_K_eV": {"Ge": -3.69}, "in_equilibrium_with": ["O₂ gas at 1000 K and 1 bar", "solid Er₂GeO₅ (structure by analogy)"], "adds_to_formation_energy_eV": 3.69}, "capture_of_a_carrier": {"charge_before": 4, "captures": "electron", "zero_phonon_line_eV": 2.94, "relaxation_energy_eV": 1.62, "mean_phonon_energy_meV": 27, "huang_rhys_factor": null, "classical_barrier_to_nonradiative_capture_eV": 0.27, "emission_peak_if_radiative_eV": 1.32, "emission_width_at_300_K_eV": 0.71}}, "ground_state": {"method": "r²SCAN", "program": "our DFT code", "energy_above_hull_meV_per_atom": 16, "magnetic_order_without_4f_moments": "none"}, "notes_on_the_results": {"notes": ["The formation energies and levels are from single points in our DFT code with r²SCAN, at the same k-point, on the structures that VASP relaxed: the perfect cell's and the defect's at charges of +4, +3, +2, +1 and 0. The elements' energies are our DFT code's too, as the chemical potentials are. The structures, the spins, the orbitals that decide which states count and the relaxation that follows a capture are VASP's. So are r²SCAN's own gap and band edges above, and the energy by which the perfect crystal traps a carrier, which therefore compares only roughly with the energies here. Our DFT code holds the 4f electrons of Er in the core too, with an f projector that was set by agreement with VASP.", "The level (+4/+2) takes more than one electron at once (negative U), and there the charge +3 lies 0.34 eV higher. The level (+2/0) takes more than one electron at once (negative U), and there the charge +1 lies 0.60 eV higher.", "At a charge of +2, it has 2 O at 1.78 to 2.13 Å, and one O atom has moved 0.9 Å away from it. At a charge of +4, it has 4 O at 1.76 to 1.87 Å, and one Ge atom has moved 1.2 Å away from it. At a charge of 0, it has 3 O at 1.87 to 1.94 Å, and 2 O atoms have moved 1.2 to 1.3 Å off their sites.", "At a charge of +4 the defect can capture an electron from the conduction-band bottom, which frees 2.94 eV. The atoms then move, by 14.4 amu^½ Å in mass-weighted distance, and give 1.62 eV to phonons, so the emission peaks at 1.32 eV. Of that relaxation, 0.30 eV is the correction for the cell's size, mostly for the ions' polarisation beyond it. The motion and its forces are only those within the cell. By the forces that set off that motion, the phonons' mean energy is 27 meV, and so the Huang–Rhys factor is 61. That makes the band 0.49 eV wide at half its height in the cold, and 0.71 eV at 300 K. The two states' parabolas cross 0.27 eV up, which is the classical barrier to capture without light. Any error in HSE06's gap passes into these energies. This capture is at the level (+4/+3), 2.83 eV above the valence-band top and 2.94 eV below the conduction-band bottom. That isn't among the levels above, since the state at a charge of +3 misses being stable by 0.34 eV where it comes nearest. In that state, with one unpaired electron and 37% of the atoms' spin on one Ge, it has 5 O at 1.83 to 2.22 Å. Stiff modes rule the phonons' mean energy, and far softer ones the atoms' motion, so that Huang–Rhys factor can't be trusted. The electron is taken from its band's edge, though by this method it first traps itself in this crystal, by perhaps 0.24 eV, which would lower the zero-phonon line by as much. In our tests in GaN, this method's emission peaks were 0.15 to 0.9 eV too low.", "No run was made at a negative charge, since the search stops where PBEsol shows no level of the defect's own for more electrons, so such a state isn't ruled out.", "O₂ is taken as no richer than at 1000 K and 1 bar, and all else is at 0 K. With the Fermi level less than 1.92 eV above the valence-band top its energy is below zero, so it would form until it had pushed the Fermi level back.", "The size correction reaches 3.0 eV, so the energy at a charge of +4 and +3 is less sure. Each charge's spin was chosen at a k-point that splits degenerate levels, and in PBEsol unless another came close there, so a higher one may be the true one. Only its likeliest places were calculated, so a lower one may have been missed. Only the nearest neighbours are listed, so longer bonds may be left out. HSE06 often makes so wide a gap too narrow, by a few tenths of an eV or, in the widest, by over 2 eV, so levels may lie further from one edge or both than is given, and one just inside the true gap may be missed. The edges' error also passes into the formation energies of charged states, and of those with a shallow or localised carrier.", "The remaining notes are on the crystal's structure and ground state.", "The crystal lies 16 meV per atom above another structure of this formula, one built by analogy with a form of Ho₂Ge₂O₇, in space group Fd-3m."]}, "run_times": {"this_property": ["Our DFT code, r²SCAN single point (44 atoms, 16 k-points): 27 s on 4 vCPUs (Intel Xeon).", "Our DFT code, HSE06 single point (44 atoms, 8 k-points): 1.7 min on 16 vCPUs (Intel Xeon).", "Our DFT code, r²SCAN single point with band energies (44 atoms, 75 k-points, bands at 4 k-points): 20 s on 16 vCPUs (Intel Xeon).", "Our DFT code, r²SCAN DFPT Γ-point phonons, permittivity and Born charges with their ground state (44 atoms, 16 k-points, 72-point k-mesh for the field's response in a reduced basis): 38 min on 16 vCPUs (Intel Xeon).", "pydefect, finite-size charge corrections, 20 runs: 2 to 3 s each on 4 vCPUs (AMD EPYC), summing to 49 s.", "Our DFT code, r²SCAN single point, 6 runs (1 k-point): from 11 s (88 atoms) to 55 s (89 atoms, charged cell) on 16 vCPUs (Intel Xeon), summing to 2.5 min.", "Its runs, timed or not, include those on the perfect crystal, and any on an element, but not those behind its hull of competing phases."]}}